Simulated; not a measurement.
{"formula": "MgRh3B2", "space_group": "P6/mmm", "property": "Bader charges", "method": {"name": "r²SCAN, with Bader's analysis of the density", "program": "our DFT code", "known_error": "In our tests on over 100 crystals, our DFT code's and VASP's mean charges of an element differed by 0.01 e in the median, and by about 0.3 e at most, in perchlorates, where our DFT code's match a calculation with all the electrons."}, "notes": ["A Bader charge is not an oxidation state: in a salt it's usually smaller, and in an alloy it also counts how the atoms share the space.", "Our own script averages the atoms' charges, and gives any maximum of the density on a bond between two like atoms of a non-metal or metalloid to those atoms.", "Electrons between the atoms, as in an electride, count as an atom's unless the density has a maximum there."], "values": {"mean_charges_e": {"Mg": 1.63, "Rh": -0.55, "B": 0.01}, "mean_basin_volumes_Å3": {"Mg": 6.4, "Rh": 18.0, "B": 7.3}}, "structure": {"cell": {"a": 5.494, "c": 2.868}, "sites": [["Mg", "1a", 0, 0, 0], ["Rh", "3g", 0.5, 0, 0.5], ["B", "2c", "1/3", "2/3", 0]], "relaxed_in": "r²SCAN", "starting_structure": "a calculated one, made by putting other elements into a structure from the Materials Project or the Crystallography Open Database and relaxing it with the learned potential PET-OMat"}, "ground_state": {"method": "r²SCAN", "program": "our DFT code", "energy_above_hull_meV_per_atom": 23, "magnetic_order": "none"}, "run_times": {"this_property": ["Our DFT code, r²SCAN single point with Bader charges (6 atoms, 1,377 k-points): 15 s on 4 vCPUs (AMD EPYC)."]}}